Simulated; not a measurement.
{"formula": "GaAl3Sb4", "space_group": "P-43m", "property": "pair of antisites", "of": {"defect": "Al and Ga on each other's sites", "charge": 0}, "method": {"name": "r²SCAN+rVV10 supercell, relaxed in a fixed cell", "program": "dft", "known_error": "It wasn't checked against measurement; in seven tests a larger cell changed it by up to 0.34 eV, and may change it by more where the two atoms aren't neighbours or leave their sites."}, "notes": ["Two nearby atoms of unlike elements, from among Al, Ga and Sb, were exchanged in a supercell of 64 atoms that repeats every 12.3 Å, and all atoms were relaxed in the fixed cell.", "Only the neutral defect was calculated, though in a crystal with a gap a charged one may cost less.", "The values leave out spin–orbit coupling.", "The remaining notes are on the crystal's structure and ground state.", "Without spin–orbit coupling, a narrow gap in r²SCAN+rVV10 of a compound of Sb, Te, Hg or Tl can be too wide as well as too narrow.", "With spin–orbit coupling a gap in r²SCAN+rVV10 is usually too narrow, so it needn't be nearer the real one than the gap without."], "caution": "Some of these results are doubtful; see the notes after them.", "values": {"energy_to_exchange_two_nearby_atoms_eV": -0.01}, "structure": {"cell": {"a": 6.146}, "sites": [["Ga", "1a", 0, 0, 0], ["Al", "3c", 0, 0.5, 0.5], ["Sb", "4e", 0.2494, 0.2494, 0.2494]], "relaxed_in": "r²SCAN+rVV10", "starting_structure": "an ordered model of a disordered alloy, made by putting other elements into a structure from the Materials Project or the Crystallography Open Database and relaxing it with the learned potential PET-OMat"}, "ground_state": {"method": "r²SCAN+rVV10", "program": "dft", "energy_above_hull_meV_per_atom": 2, "magnetic_order": "none"}, "notes_on_the_results": {"notes": ["The cheapest pair is Al–Ga (4.35 Å), whose exchange takes −0.01 eV. Since that is below zero, the crystal is lower with some atoms exchanged than in this order.", "The mean distance to the atoms that were nearest to each site goes from 2.66 to 2.65 Å with Ga on Al's site (4 Sb) and from 2.65 to 2.67 Å with Al on Ga's site (4 Sb).", "The crystal's gap in r²SCAN+rVV10 is 0.77 eV, and the swap leaves no level deep in it, and no free electrons or holes.", "A learned potential (PET-OMat) gave DFT its first guess, and found no other low minimum by pushing the atoms around this pair, leaving aside any in which it goes back. Further pairs were relaxed only with that potential, which puts Ga–Sb (2.65 Å) and Al–Sb (2.66 Å) higher, though it can misrank them."]}, "run_times": {"this_property": ["The learned potential PET-OMat, relaxations of a supercell with an antisite pair (64 atoms, 3 defect positions): 17 s on 16 vCPUs (Intel Xeon).", "r²SCAN+rVV10 relaxation in a fixed cell, 2 runs (64 atoms, 2×2×2 k-mesh, 4 steps): 35 to 53 s each on 16 vCPUs (AMD EPYC).", "r²SCAN+rVV10 single point, 3 runs (64 atoms): from 53 s (2×2×2 k-mesh, spin-polarised) to 75 s (3×3×3 k-mesh) on 16 vCPUs (AMD EPYC), summing to 3.0 min.", "r²SCAN+rVV10 single point, 2 runs (8 atoms): 8 s (4×4×4 k-mesh) and 10 s (6×6×6 k-mesh) on 4 vCPUs (AMD EPYC).", "Together these used 78 vCPU-minutes.", "Its runs, timed or not, include those on the perfect crystal."]}}